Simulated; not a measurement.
{"formula": "Pt2Sn", "space_group": "Pnma", "property": "Bader charges", "method": {"name": "r²SCAN, with Bader's analysis of the density", "program": "our DFT code", "known_error": "In our tests on over 100 crystals, our DFT code's and VASP's mean charges of an element differed by 0.01 e in the median, and by about 0.3 e at most, in perchlorates, where our DFT code's match a calculation with all the electrons."}, "notes": ["Sites are numbered by element in the order of the structure's list, and are given only where an element's atoms differ by 0.05 e or more.", "A Bader charge is not an oxidation state: in a salt it's usually smaller, and in an alloy it also counts how the atoms share the space.", "Our own script averages the atoms' charges, and gives any maximum of the density on a bond between two like atoms of a non-metal or metalloid to those atoms.", "Electrons between the atoms, as in an electride, count as an atom's unless the density has a maximum there.", "The values leave out spin–orbit coupling."], "caution": "The crystal's structure or ground state is in some doubt; see the notes after the results.", "structure": {"cell": {"a": 6.428, "b": 3.721, "c": 8.755}, "sites": [["Pt", "4c", 0.0884, 0.25, 0.1977], ["Pt", "4c", 0.1116, 0.25, 0.5954], ["Sn", "4c", 0.1955, 0.25, 0.9022]], "relaxed_in": "r²SCAN", "starting_structure": "a calculated one from the Alexandria database"}, "values": {"mean_charges_e": {"Pt": -0.55, "Sn": 1.1}, "charges_of_unlike_sites_e": {"Pt1": -0.59, "Pt2": -0.52}, "mean_basin_volumes_Å3": {"Pt": 18.9, "Sn": 14.6}}, "ground_state": {"method": "r²SCAN", "program": "our DFT code", "energy_above_hull_meV_per_atom": 73, "magnetic_order": "none"}, "notes_on_the_results": {"notes": ["The remaining notes are on the crystal's structure and ground state.", "Another structure of this formula, one built by analogy with a form of Pt₂Si, in space group I4/mmm, lies 15 meV per atom below the crystal."]}, "run_times": {"this_property": ["Our DFT code, r²SCAN single point with Bader charges (12 atoms, 432 k-points): 13 s on 16 vCPUs (AMD EPYC)."]}}